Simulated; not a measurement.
{"formula": "BaRhZn2Ga", "space_group": "P4/mmm", "property": "Bader charges", "method": {"name": "r²SCAN, with Bader's analysis of the density", "program": "our DFT code", "known_error": "In our tests on over 100 crystals, our DFT code's and VASP's mean charges of an element differed by 0.01 e in the median, and by about 0.3 e at most, in perchlorates, where our DFT code's match a calculation with all the electrons."}, "notes": ["A Bader charge is not an oxidation state: in a salt it's usually smaller, and in an alloy it also counts how the atoms share the space.", "Our own script averages the atoms' charges, and gives any maximum of the density on a bond between two like atoms of a non-metal or metalloid to those atoms.", "Electrons between the atoms, as in an electride, count as an atom's unless the density has a maximum there."], "values": {"mean_charges_e": {"Ba": 1.23, "Rh": -1.15, "Zn": -0.03, "Ga": -0.02}, "mean_basin_volumes_Å3": {"Ba": 27.6, "Rh": 23.1, "Zn": 20.6, "Ga": 22.2}}, "structure": {"cell": {"a": 4.896, "c": 4.759}, "sites": [["Ba", "1a", 0, 0, 0], ["Rh", "1d", 0.5, 0.5, 0.5], ["Zn", "2e", 0, 0.5, 0.5], ["Ga", "1c", 0.5, 0.5, 0]], "relaxed_in": "r²SCAN", "starting_structure": "a calculated one from the Alexandria database"}, "ground_state": {"method": "r²SCAN", "program": "our DFT code", "energy_above_hull_meV_per_atom": 13, "magnetic_order": "none"}, "run_times": {"this_property": ["Our DFT code, r²SCAN single point with Bader charges (5 atoms, 700 k-points): 17 s on 4 vCPUs (AMD EPYC)."]}}